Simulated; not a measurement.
{"formula": "NaMgHgF5", "space_group": "C2/c", "property": "spin–orbit splittings at the band edges", "method": {"name": "r²SCAN with spin–orbit coupling", "program": "dft", "known_error": "In our tests on 11 semiconductors with no atom heavier than tellurium, r²SCAN's split-off energies were typically 5% under the measured ones (in Carrier and Wei, arXiv:cond-mat/0403409), while its gaps are usually too narrow, and its spin splittings have had only one test against measurement (Sakano et al., arXiv:1205.3005)."}, "notes": ["The bands, and so the gap, were made self-consistent with spin–orbit coupling, with no atom moved.", "The crystal has an inversion, which with time reversal keeps every level twofold, so no band's spins are split.", "Coordinates of k are in the reciprocal axes of the conventional cell.", "The remaining notes are on the crystal's structure and ground state.", "The gap of a halide in r²SCAN is typically 25 to 35% too narrow, by our tests.", "With spin–orbit coupling a gap in r²SCAN is usually too narrow, so it needn't be nearer the real one than the gap without."], "caution": "The crystal's structure or ground state is in some doubt; see the notes after the results.", "structure": {"cell": {"a": 8.102, "b": 9.436, "c": 7.766, "beta": 128.67}, "sites": [["Na", "4e", 0, 0.3432, 0.25], ["Mg", "4a", 0, 0, 0], ["Hg", "4e", 0, 0.7116, 0.25], ["F", "4e", 0, 0.9584, 0.25], ["F", "8f", 0.0503, 0.208, 0.511], ["F", "8f", 0.1936, 0.4708, 0.7915]], "relaxed_in": "r²SCAN", "starting_structure": "a calculated one from the Alexandria database"}, "values": {"r²SCAN_gap_without_the_coupling_eV": 3.17, "r²SCAN_gap_with_the_coupling_eV": 3.03, "valence_top_at": "zone-boundary point k = (0.5, 0.5, 0)", "conduction_bottom_at": "Γ", "valence_spin_splitting_meV": 0, "valence_spin_splitting_coefficient_α_eV_Å": 0, "conduction_spin_splitting_meV": 0, "conduction_spin_splitting_coefficient_α_eV_Å": 0}, "ground_state": {"method": "r²SCAN", "program": "dft", "energy_above_hull_meV_per_atom": 88, "magnetic_order": "none"}, "notes_on_the_results": {"notes": ["Without the coupling, the valence edge at the zone-boundary point k = (0.5, 0.5, 0) has three levels within 226 meV. With it, the second pair of levels there lies 181 meV lower than the first, and the third 377 meV lower. The closest fit to one threefold level has a split-off energy of 241 meV. That doesn't count as a value, since without the coupling another level lies only 201 meV beyond them, and may be among those pairs.", "Without the coupling, the conduction edge isn't a threefold level that lies clear of the other bands, so it gets no split-off energy.", "The remaining notes are on the crystal's structure and ground state.", "The crystal's relaxation moved far from the starting structure."]}, "run_times": {"this_property": ["r²SCAN+SOC single point with band energies (16 atoms, 45 k-points, with a search for the band edges over many further k-points): 18 s on 16 vCPUs (Intel Xeon)."]}}